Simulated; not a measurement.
{"formula": "V12AlSn2Sb", "space_group": "Pmmm", "property": "plasma frequency and Fermi velocity", "method": {"name": "r²SCAN", "program": "The DFT code and BoltzTraP2 26.3.1", "known_error": "In our tests on 28 metals, its plasma frequencies missed the measured ones by 13% in the median and were mostly too high, most of all in the magnets Fe and FeSn, at 1.7 and 2.6 times the measured."}, "notes": ["BoltzTraP2 interpolated the bands from 1778 irreducible k-points. The sums over the Fermi surface are at 300 K, without spin–orbit coupling. The plasma frequency is Drude's, unscreened. All electrons are taken to have one mean free path λ, which isn't calculated. Correlations that make electrons heavier are left out.", "These are the figures of the magnetic order that is given, and can change much with that order."], "caution": "The crystal's structure or ground state is in some doubt; see the notes after the results.", "structure": {"cell": {"a": 4.906, "b": 4.934, "c": 9.764}, "sites": [["V", "2i", 0.2676, 0, 0], ["V", "2j", 0.2528, 0, 0.5], ["V", "2r", 0, 0.5, 0.1205], ["V", "2r", 0, 0.5, 0.3727], ["V", "4v", 0.5, 0.2556, 0.243], ["Al", "1f", 0.5, 0.5, 0], ["Sn", "2q", 0, 0, 0.2491], ["Sb", "1h", 0.5, 0.5, 0.5]], "relaxed_in": "r²SCAN", "starting_structure": "a calculated one, made by putting other elements into a structure from the Materials Project or the Crystallography Open Database and relaxing it with the learned potential PET-OMat"}, "values": {"plasma_frequency_eV": 1.85, "rms_fermi_velocity_1e5_m_per_s": 1.37, "resistivity_times_mean_free_path_1e-16_ohm_m2": 21.1, "lowest_plasma_frequency_eV": 1.77, "highest_plasma_frequency_eV": 1.93, "resistivity_times_mean_free_path_along_best_axis_1e-16_ohm_m2": 20.0, "resistivity_times_mean_free_path_along_worst_axis_1e-16_ohm_m2": 22.6}, "ground_state": {"method": "r²SCAN", "program": "dft", "energy_above_hull_meV_per_atom": 49, "magnetic_order": "antiferromagnetic"}, "notes_on_the_results": {"notes": ["The plasma frequency is 1.93 eV along a, 1.85 along c and 1.77 along b, with a root mean square of 1.85. On their own k-mesh, these sums have 1.04 states per eV and atom at the Fermi level.", "The resistivity times λ is 20.0 × 10⁻¹⁶ Ω m² along a, 21.0 along c and 22.6 along b, with a harmonic mean of 21.1.", "The remaining notes are on the crystal's structure and ground state.", "DFT often gives a metal weak moments that the real one lacks, so this one's may not be real.", "In its magnetic order, a distortion strains the crystal by up to 0.4% and shifts atoms by up to 0.05 Å, which is averaged out in the structure that is given."]}, "run_times": {"this_property": ["r²SCAN single point with band energies, 11 runs (16 atoms, 392 k-points, spin-polarised): from 90 s (bands at 95 k-points) to 2.5 min (bands at 445 k-points) on 16 vCPUs (AMD EPYC), summing to 23 min.", "BoltzTraP2, band interpolation and Boltzmann transport, 4 runs (16 atoms): from 8 s (32 bands, 95 irreducible k-points) to 39 s (34 bands, 1,778 irreducible k-points) on 4 vCPUs (AMD EPYC), summing to 74 s.", "Together these used 6.3 vCPU-hours."]}}